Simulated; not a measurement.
{"formula": "Sr2ZnN2", "space_group": "I4/mmm", "property": "point defect", "of": {"defect": "O on N's site"}, "method": {"name": "HSE06 supercell at one k-point, with the atoms held where r²SCAN left them after a search in PBEsol, and corrected for its size", "program": "VASP 6.6.1, with our DFT code for the band gap and the permittivities, and pydefect 0.10.1 for the correction", "known_error": "Twenty donors' levels were 0.13 eV from measured ones on average, but the eight deeper than 0.1 eV were 0.3 off and the worst 1.2."}, "notes": ["Charges from +1 to −1 were calculated, in a supercell of 60 atoms whose images lie 10.9 Å apart. There, at one mean-value k-point, away from Γ, VASP relaxed ten defect structures with PBEsol, and then, with r²SCAN, the best at each charge that the defect held. A relaxation stops, often at its first step in the second functional, once it is predicted to gain under 4 meV more in the first or 8 meV in the second, and that gain is counted. One that runs out of steps may have up to 50 meV left. The size correction (after Kumagai and Oba) uses a static permittivity of 15.4.", "Only the nearest neighbours are listed, so longer bonds may be left out.", "The remaining notes are on the crystal's structure and ground state.", "The gap in r²SCAN is typically 20 to 30% too narrow, by our tests."], "caution": "Some of these results are doubtful; see the notes after them.", "structure": {"cell": {"a": 3.853, "c": 12.773}, "sites": [["Sr", "4e", 0, 0, 0.3415], ["Zn", "2a", 0, 0, 0], ["N", "4e", 0, 0, 0.1425]], "relaxed_in": "r²SCAN", "starting_structure": "a measured one from the Crystallography Open Database"}, "values": {"host_band_gap_eV": 1.67, "stable_charges": [1, 0], "transition_levels": [{"charges": "+1/0", "above_valence_band_eV": null, "below_conduction_band_eV": null}]}, "ground_state": {"method": "r²SCAN", "program": "our DFT code", "energy_above_hull_meV_per_atom": 0, "magnetic_order": "none"}, "notes_on_the_results": {"notes": ["VASP then ran HSE06 on three of the defect's structures and on the perfect cell, with the atoms held. Those are the states that were stable in r²SCAN or might become so, and the hybrid hasn't tested any other charge. The valence-band top is the perfect cell's highest level, moved by r²SCAN's step from its k-point to the true top, and the gap of 1.7 eV is HSE06's by our DFT code.", "A carrier that is widely spread in r²SCAN isn't shown to be localised in the hybrid. In so small a cell its exchange with itself and the size correction then make its level too deep, so that isn't settled.", "As the Fermi level rises through the gap, the defect's charge goes from +1 to 0. (+1/0) isn't settled, and came out 1.59 eV above the valence-band top and 0.08 eV below the conduction-band bottom. No negative state was found to be stable in the gap (though the crossing (0/−1) lies only 0.17 eV inside the conduction band).", "Counting from the valence-band top, the study from r²SCAN's energies, in the same gap, has (+1/0) not settled.", "At a charge of +1, it has 1 Zn at 1.83 Å and 1 Sr at 2.51 Å, where N had 1 Zn at 1.82 Å and 1 Sr at 2.54 Å. At a charge of 0, with one unpaired electron and 59% of the atoms' spin on one Zn, two N and one O, it has 1 Zn at 1.91 Å and 3 Sr at 2.48 to 2.68 Å, where N had 1 Zn at 1.82 Å and 3 Sr at 2.54 to 2.73 Å.", "At a charge of 0 the structure wasn't relaxed in the hybrid, and may spread the electron too far in so polar a crystal, so its level may be deeper."]}, "run_times": {"this_property": ["Our DFT code, r²SCAN single point (5 atoms, 100 k-points): 5 s on 4 vCPUs (AMD EPYC).", "Our DFT code, HSE06 single point with band energies (5 atoms, 147 k-points, bands at 3 k-points): 39 s on 16 vCPUs (AMD EPYC).", "Our DFT code, r²SCAN single point with band energies (5 atoms, 243 k-points, bands at 4 k-points): 7 s on 4 vCPUs (AMD EPYC).", "Our DFT code, r²SCAN DFPT Γ-point phonons, permittivity and Born charges with their ground state (5 atoms, 243 k-points, further k-points of its own for the field's response): 18 s on 16 vCPUs (AMD EPYC).", "pydefect, finite-size charge corrections, 14 runs: 2 to 3 s each on 4 vCPUs, summing to 31 s.", "Its runs, timed or not, include those on the perfect crystal, and the semilocal search for the defect's structures."]}}